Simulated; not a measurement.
{"formula": "Ba2VN3", "space_group": "Cmce", "property": "spin–orbit splittings at the band edges", "method": {"name": "r²SCAN with spin–orbit coupling", "program": "dft", "known_error": "In our tests on 11 semiconductors with no atom heavier than tellurium, r²SCAN's split-off energies were typically 5% under the measured ones (in Carrier and Wei, arXiv:cond-mat/0403409), while its gaps are usually too narrow, and its spin splittings have had only one test against measurement (Sakano et al., arXiv:1205.3005)."}, "notes": ["The bands, and so the gap, were made self-consistent with spin–orbit coupling, with no atom moved.", "The crystal has an inversion, which with time reversal keeps every level twofold, so no band's spins are split.", "The remaining notes are on the crystal's structure and ground state.", "The gap in r²SCAN is typically 20 to 30% too narrow, by our tests."], "values": {"r²SCAN_gap_without_the_coupling_eV": 1.78, "r²SCAN_gap_with_the_coupling_eV": 1.78, "valence_top_at": "Γ", "conduction_bottom_at": "Γ", "valence_spin_splitting_meV": 0, "valence_spin_splitting_coefficient_α_eV_Å": 0, "conduction_spin_splitting_meV": 0, "conduction_spin_splitting_coefficient_α_eV_Å": 0}, "structure": {"cell": {"a": 5.885, "b": 11.576, "c": 12.998}, "sites": [["Ba", "8f", 0, 0.0557, 0.1457], ["Ba", "8f", 0, 0.1411, 0.5775], ["V", "8f", 0, 0.245, 0.3321], ["N", "8e", 0.25, 0.277, 0.25], ["N", "8f", 0, 0.0962, 0.3658], ["N", "8f", 0, 0.1666, 0.9426]], "relaxed_in": "r²SCAN", "starting_structure": "a calculated one from the Materials Project"}, "ground_state": {"method": "r²SCAN", "program": "dft", "energy_above_hull_meV_per_atom": 0, "magnetic_order": "none"}, "notes_on_the_results": {"notes": ["Without the coupling, neither edge is a threefold level that lies clear of the other bands, so no split-off energy is given."]}, "run_times": {"this_property": ["r²SCAN+SOC single point with band energies (24 atoms, 24 k-points, with a search for the band edges over many further k-points): 5.4 min on 16 vCPUs (AMD EPYC)."]}}